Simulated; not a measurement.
{"material": "amorphous Sn₆₅Al₂₆Mg₉ oxide", "nominal_atomic_percent": {"Al": 9.35, "Mg": 3.24, "O": 64.03, "Sn": 23.38}, "how_its_cells_were_made": "The learned potential PET-MAD-S 1.6 cooled 6 melts of about 100 atoms (starting temperature 3300 to 3800 K) at 72 to 83 K/ps, with its pressure corrected to DFT's, to 45% of their starting temperature, and then to 300 K in a few ps. VASP, in r²SCAN+rVV10 without spin, then relaxed each glass's atoms and volume at 0 K. Springs kept the hot anions from pairing. So fast a quench leaves more disorder than a real glass has, and the composition may really crystallise or unmix.", "cells": 6, "density": {"method": "The volume that VASP's r²SCAN+rVV10 gave after the learned potential's quench.", "known_error": "It was 4% from the measured density (root mean square) in 45 oxide glasses and dense films.", "g_per_cm3": 5.75}, "thermal_conductivity": {"method": "Calculated by the harmonic theory of Allen and Feldman, in r²SCAN+rVV10 without spin, by our plane-wave PAW DFT code. That relaxed each cell's atoms again at its volume, to 0.003 eV/Å, and found its force constants by perturbation theory, at 500 eV and Γ. They were interpolated to 4×4×4 wavevectors, with the long-ranged forces of the Born charges. A mode's diffusivity sums its couplings to the others by the heat flux, and we gave that sum's delta function a Gaussian's standard deviation of 1.2 to 1.3 meV, which is four spacings of the lower half of the modes. The modes have Bose–Einstein statistics, and the structure is frozen at every temperature. Anharmonicity, the long free paths of sound waves, any electrons' heat and a film's interfaces are left out.", "known_error": "It usually reads low, and it failed its check on films. For about 55 bulk oxide glasses at room temperature, it gave a median 0.8 of the measured value, and 0.65 to 1.1 for eight in ten. About a quarter of those were measured as diffusivities, which we multiplied by our own heat capacities. For 19 oxide and nitride films the median was 0.8 too, but that range was 0.5 to 1.6, and it predicted the changes between one laboratory's films no better than assuming none. In–Zn and In–Ga–Zn oxides read 0.45 to 0.75, and no oxide of Hf or Zr could be checked. Other temperatures are nearly unchecked, and the cold values can be much lower still, as Si₃N₄'s was at 100 K.", "numerical_tests": "In tests on three to fourteen oxide cells each, other k-points, a higher cutoff or HSE06 moved the value at 300 K by under 2%. Twice the atoms moved Al₂O₃'s by 2%, and SiO₂'s by −1 ± 8%. VASP's force constants, with our own sum, agreed within 3% in two cells.", "cautions": ["Some of these results are doubtful; see the notes after them."], "at_300_k_w_per_m_k": 0.877, "its_standard_error_over_the_cells": 0.01, "by_cell_at_300_k_w_per_m_k": {"1": 0.836, "2": 0.904, "3": 0.884, "4": 0.878, "5": 0.913, "6": 0.848}, "thermal_diffusivity_at_300_k_mm2_per_s": 0.348, "by_temperature_w_per_m_k": {"100 K": 0.427, "150 K": 0.598, "200 K": 0.723, "250 K": 0.813, "300 K": 0.877, "400 K": 0.958, "500 K": 1.0, "600 K": 1.03}, "notes_on_the_results": {"cautions": ["In cell 6, some interpolated modes away from Γ are imaginary, and are left out."]}}, "minimum_thermal_conductivity": {"method": "Cahill and Pohl's formula, for comparison, with the speeds of sound from Voigt's averages of VASP's r²SCAN+rVV10 elastic constants. For those a learned potential proposed how the ions follow a strain.", "known_error": "For about 75 oxides and nitrides, the value at 300 K was a median 1.0 times the measured one, and 0.7 to 1.6 for eight in ten. Such cells' Young's moduli average about a fifth under the measured ones, so the speeds are probably a tenth low.", "longitudinal_and_transverse_speeds_km_per_s": [5.85, 3.11], "at_300_k_w_per_m_k": 1.1, "at_high_temperature_w_per_m_k": 1.3}, "thermodynamics": {"method": "Our harmonic sums over the same r²SCAN+rVV10 modes of our DFT code, at constant volume.", "known_error": "They weren't checked against measurements. They leave out anharmonicity, expansion, the glass transition and the configurational entropy.", "heat_capacity_j_per_g_k": {"100 K": 0.163, "150 K": 0.257, "200 K": 0.334, "250 K": 0.394, "300 K": 0.438, "400 K": 0.496, "500 K": 0.529, "600 K": 0.55}, "vibrational_entropy_at_300_k_j_per_k_and_mole_of_atoms": 17.6, "zero_point_energy_mev_per_atom": 74.3}, "vibrations": {"method": "Our sums over the same harmonic r²SCAN+rVV10 modes and Allen–Feldman diffusivities of our DFT code, with the cells pooled. A participation ratio is 1 where all atoms share a mode's energy equally.", "known_error": "They weren't checked against measurements. In four cells of various glasses, VASP's wavenumbers agreed within about 5 cm⁻¹ (root mean square). So small a cell describes the lowest band poorly, and overstates a localised mode's participation ratio.", "columns": ["per cent of the modes", "their mean diffusivity in mm²/s", "per cent of the conductivity at 300 K", "their mean participation ratio at Γ", "per cent of the infrared intensity at Γ, by the Born charges of every cell"], "by_wavenumber_per_cm": {"0 to 50": [0.8, 1.349, 4.5, 0.14, 0.1], "50 to 100": [5.2, 0.602, 12.4, 0.23, 0.8], "100 to 150": [8.2, 0.482, 15.1, 0.27, 1.3], "150 to 200": [8.6, 0.414, 13.3, 0.34, 3.2], "200 to 250": [8.5, 0.354, 10.9, 0.39, 6.0], "250 to 300": [7.9, 0.32, 8.7, 0.4, 7.1], "300 to 350": [7.0, 0.286, 6.5, 0.39, 7.7], "350 to 400": [6.9, 0.269, 5.7, 0.36, 8.0], "400 to 450": [6.6, 0.253, 4.7, 0.35, 7.2], "450 to 500": [6.3, 0.264, 4.3, 0.33, 10.2], "500 to 550": [6.4, 0.262, 4.0, 0.31, 12.2], "550 to 600": [5.8, 0.246, 3.1, 0.28, 9.8], "600 to 650": [5.4, 0.23, 2.5, 0.25, 7.8], "650 to 700": [4.6, 0.227, 1.9, 0.23, 6.2], "700 to 750": [4.5, 0.188, 1.3, 0.18, 4.8], "750 to 800": [3.8, 0.158, 0.8, 0.14, 3.8], "800 to 850": [2.2, 0.101, 0.3, 0.07, 2.1], "850 to 900": [0.9, 0.065, 0.1, 0.04, 1.4], "900 to 950": [0.3, 0.02, 0.0, 0.03, 0.3]}}, "dielectric_response": {"method": "Perturbation theory in r²SCAN+rVV10 by our DFT code, on a shifted 2×2×2 mesh, with the ions' part from the harmonic modes at Γ. One soft mode can dominate that part in a cell, so these are medians over every cell.", "known_error": "These weren't themselves checked against measurements. In 356 oxide cells both constants were a median 2% above those of a method in VASP, whose static constant erred by about 25% against measured oxides. That one was 1.6 to 1.8 times too high for five of nine films with much La or Zr, and only 0.4 to 0.6 of the four highest measured constants, those of Nb₂O₅, SrTa₂O₆, LaLuO₃ and a bismuth borate.", "electronic_dielectric_constant": 3.91, "static_dielectric_constant": 13.6, "mean_born_charges_e": {"Al": 2.96, "Mg": 2.17, "O": -2.02, "Sn": 4.05}}, "run_times": ["r²SCAN+rVV10 relaxation, perturbation theory with a field and Allen–Feldman sums in our DFT code, 6 runs (97 to 103 atoms): 478 to 749 s each on 16 vCPUs (AMD EPYC)."]}